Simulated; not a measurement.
{"subject": "A step of wet etching: the Si–N bond of Si(NH₂)₃–NHSiH₃, attacked in water by F⁻ with NH₄⁺, with 3 further water molecules", "context": "The cluster is a free molecule that stands for one site of silicon nitride, with no lattice to hold it. The etchant is met in ammonium fluoride. Clusters and etchants are crossed systematically, so this needn't be a workable etch, and one step's rate isn't a film's etch rate.", "cluster_smiles": "N[Si:1](N)(N)[NH:2][SiH3]", "etchant_smiles": "[F-:3].[NH4+]", "numbered_atoms": "1 is the centre, 2 leaves it, and 3 or an atom like it attacks. Protons on N, O, S and halogens are free to move, so the names are of the starting forms.", "total_charge": 0, "method": {"search": "A learned potential (OrbMol-v2), with a correction for the solvent that we fitted to DFT, searched at random for the complexes, intermediates and saddles, with protons passing directly or by way of the other molecules. It kept only paths on which the named etchant breaks the named bond, though a water may bind the centre too, and which leave the cluster's other bonds whole. So an attack by another of the molecules, on another bond or on a capping group may be faster. Most of that search ran on a quicker network that we taught to copy the potential, which then refined the lowest. All structures are closed shells, so no path by way of radicals, or of the solid's own electrons and holes, was searched.", "structures_and_vibrations": "B3LYP-D4 in PySCF, in a C-PCM continuum of water with SMD's radii (but at least 2 Å for metals), then converged the lowest candidates, followed each saddle downhill to both its ends by relaxations in short steps, and gave the vibrations, by differences of its forces. Its basis is def2-SVP on H to F, and def2-TZVP on heavier atoms without the main groups' f functions, with diffuse functions on N, chalcogens and halogens. Every structure, vibration and energy here is from DFT or beyond. ", "energies": "Final energies are single points by PySCF, in the def2-TZVPD basis with density fitting, in SMD's continuum of water at 25 °C, with SMD18's radii for Br and I and at least 2 Å for each metal. Elements past Kr have def2's scalar-relativistic core potentials, and there is no other relativity, no spin–orbit coupling and no counterpoise correction. The second continuum is C-PCM, with 1.2 times the van der Waals radii (1.32 Å for H, and at least 2.4 Å for metals) and no surface tensions. The values in a vacuum are on the same structures. There most ions with two or more negative charges don't bind their last electrons, which only the basis holds in. CCSD(T) is a composite estimate of its basis limit in a vacuum, with ωB97M-V's solvation energy added: Hartree–Fock in quadruple zeta, MP2's correlation extrapolated from triple and quadruple zeta (both by PySCF), and Psi4's DLPNO-CCSD(T) less its local MP2 in triple zeta, with its normal cut-offs, but for a tight one on pairs and looser ones on triples. The bases are jun-cc-pV(n+d)Z for H, B to F and Al to Cl, cc-pwCVnZ for the d block, and aug-cc-pwCVnZ less its highest diffuse shell for the heavier p block, with core potentials from Cu on. The d block's outer cores and the heavier p block's d shells are correlated, and other cores are frozen. On 14 small reactions of ours, the local approximation was 0.014 eV (0.6% of their mean size) from canonical CCSD(T) on average, and at most 0.04 eV (3%), and bound every complex a little too weakly.", "charges_and_bond_orders": "Charges, Wiberg's bond orders (both in intrinsic atomic orbitals) and frontier levels are ωB97M-V's in SMD. Atoms are numbered by their lines in that point's own structure, and angles are in degrees.", "free_energies": "A free energy adds to each method's energy the zero-point and thermal terms of a rigid rotor and harmonic oscillator, with Grimme's free-rotor entropy for soft modes, at 1 mol/L. Each state is the lowest arrangement that was found for it, with no symmetry number or entropy of conformers, so values are for one bond. Changes of conformer and of hydrogen bonds, the moves of protons away from an intermediate's centre or within the reactants' and products' complexes, and a metal's uptake of water are all taken to be fast.", "barriers_and_rates": "The barrier is the largest rise in free energy along the path, from the separate reactants, their complex, or any intermediate that is reached before that rise's top. B3LYP-D4, with estimated thermal terms, judges which minima off the path are so reached. But where such a minimum seemed deep enough to raise the barrier, and its way in lay within about 30 kJ/mol of that top, ωB97M-V at 25 °C settles it for all methods. Every method's barrier is along the path that is lowest by ωB97M-V, which needn't be its own lowest. Rates are Eyring's, with no tunnelling or recrossing. The continuum is that of pure water at 25 °C at every temperature, which is a rough stand-in for a hot or concentrated bath, and its own entropy is counted in the energy. Bringing molecules together costs a gas's entropy here, so a barrier from the separate reactants probably grows too fast with temperature, by roughly 15 kJ/mol in 100 K, and these rates give no reliable activation energy."}, "known_errors": "These calculations missed their check against measurements, in every method. On 31 measured rates of molecules in water, ωB97M-V's barriers are 13 kJ/mol (17%) off on average, which is over a hundredfold in rate. It orders 49 of 53 clearly different pairs of molecules' rates rightly, but its differences are about as far off as the measured ones are large. Against 19 etch rates of Si, Ge and their compounds, each taken as one site's barrier, it's 27 kJ/mol (30%) off, and orders only 16 of 21 clear pairs rightly, so it doesn't predict selectivities. Its 22 activation energies are 30 kJ/mol (51%) too low on average. No molecule tested an oxidation, fluoride's attack on Si, or any bond of Si or Ge but Si–O, and nothing tested HfO₂, ZrO₂, a low-k film or any III–V compound but AlN. For Si–N bonds, ωB97M-V's barriers are 38 kJ/mol (40%) too low on average against six etch rates of silicon nitride, and they wrongly make it faster than silica in dilute HF. In our own tests, three new searches in place of the one, with an earlier and less thorough way of following them up, moved 102 barriers by 4 kJ/mol (6%) on average, 13 of them by over 10, and by at most 26. Converging and vibrating the structures again in a triple-zeta basis on every atom moved 21 smaller cases' barriers by 1.2 kJ/mol (1.4%) on average, and by at most 4. The forces leave out the grid's response. Adding it, on a finer grid, moved 34 structures' free energies by 0.3 kJ/mol on average (0.4% of a typical barrier), and by at most 3.", "separate_reactants": {"about": "The zero of every level is the cluster alone at 1 mol/L, and the etchant together with its waters at 1 mol/L, each in the continuum. That leaves out the coming together of F⁻ and NH₄⁺ from a dilute bath, whose free energy is −6 kJ/mol by ωB97M-V at 1 mol/L, from three waters round each. The etchant's waters are arranged as in a further search, for forms with fewer hydrogen bonds, whose softer vibrations lower the free energy. ", "cluster": {"centre": "Si2", "centre's_charge": 1.74, "centre's_neighbours": [{"atoms": "Si2–N5", "group": "NH(Si), which leaves", "length_ang": 1.733, "bond_order": 0.74, "charge": -1.2, "hydrogen_bonds_accepted": 0}, {"atoms": "Si2–N1", "group": "NH₂", "length_ang": 1.723, "bond_order": 0.79, "charge": -1.05, "hydrogen_bonds_accepted": 0, "angle_from_the_leaving_atom": 103}, {"atoms": "Si2–N3", "group": "NH₂", "length_ang": 1.719, "bond_order": 0.81, "charge": -1.06, "hydrogen_bonds_accepted": 0, "angle_from_the_leaving_atom": 121}, {"atoms": "Si2–N4", "group": "NH₂", "length_ang": 1.72, "bond_order": 0.81, "charge": -1.05, "hydrogen_bonds_accepted": 0, "angle_from_the_leaving_atom": 104}], "highest_filled_eV": -9.282, "lowest_empty_eV": 0.824}, "etchant_with_its_waters": {"molecules": "F⁻ + NH₄⁺ + 3 H₂O", "highest_filled_eV": -11.274, "imaginary_modes_counted_as_real_per_cm": ["50i", "33i", "23i", "15i"]}}, "mechanism": "associative: the centre takes a new group, and the bond breaks afterwards", "lowest_path_found": [{"point": "the reactants' complex", "molecules": "Si₂H₁₀N₄ + F⁻ + NH₄⁺ + 3 H₂O", "free_energy_at_25_C_kJ_per_mol": {"ωB97M-V": 37.7, "PBE0-D3(BJ)": 25.2, "r²SCAN-D4": 28.8, "LC-ωPBE-D3(BJ)": 37.6, "ωB97M-V in C-PCM": 38.5}, "energy_without_thermal_terms_by_ωB97M-V_kJ_per_mol": -43.9, "centre": "Si2", "centre's_charge": 1.75, "centre's_neighbours": [{"atoms": "Si2–N5", "group": "NH(Si), which leaves", "length_ang": 1.726, "bond_order": 0.77, "charge": -1.2, "hydrogen_bonds_accepted": 0}, {"atoms": "Si2–N1", "group": "NH₂", "length_ang": 1.737, "bond_order": 0.76, "charge": -1.02, "hydrogen_bonds_accepted": 1, "angle_from_the_leaving_atom": 117}, {"atoms": "Si2–N3", "group": "NH₂", "length_ang": 1.737, "bond_order": 0.77, "charge": -1.01, "hydrogen_bonds_accepted": 1, "angle_from_the_leaving_atom": 112}, {"atoms": "Si2–N4", "group": "NH₂", "length_ang": 1.72, "bond_order": 0.8, "charge": -1.02, "hydrogen_bonds_accepted": 1, "angle_from_the_leaving_atom": 105}], "imaginary_modes_counted_as_real_per_cm": ["22i"]}, {"point": "saddle 1", "what": "Between the two ends of its descents, Si2–F7 forms.", "unstable_mode_per_cm": "133i", "that_mode_mostly_changes": ["Si2–F7"], "free_energy_at_25_C_kJ_per_mol": {"ωB97M-V": 68.6, "PBE0-D3(BJ)": 61.0, "r²SCAN-D4": 58.1, "LC-ωPBE-D3(BJ)": 71.9, "ωB97M-V in C-PCM": 66.1}, "energy_without_thermal_terms_by_ωB97M-V_kJ_per_mol": -17.7, "centre": "Si2", "centre's_charge": 1.74, "centre's_neighbours": [{"atoms": "Si2–N5", "group": "NH(Si), which leaves", "length_ang": 1.734, "bond_order": 0.76, "charge": -1.19, "hydrogen_bonds_accepted": 0}, {"atoms": "Si2–N1", "group": "NH₂", "length_ang": 1.746, "bond_order": 0.76, "charge": -1.0, "hydrogen_bonds_accepted": 1, "angle_from_the_leaving_atom": 117}, {"atoms": "Si2–N3", "group": "NH₂", "length_ang": 1.753, "bond_order": 0.74, "charge": -0.99, "hydrogen_bonds_accepted": 1, "angle_from_the_leaving_atom": 117}, {"atoms": "Si2–N4", "group": "NH₂", "length_ang": 1.771, "bond_order": 0.71, "charge": -1.01, "hydrogen_bonds_accepted": 1, "angle_from_the_leaving_atom": 104}, {"atoms": "Si2–F7", "group": "F", "length_ang": 2.351, "bond_order": 0.16, "charge": -0.73, "hydrogen_bonds_accepted": 1, "angle_from_the_leaving_atom": 79}]}, {"point": "intermediate 1", "what": "an adduct", "molecules": "Si₂H₁₀N₄F⁻ + NH₄⁺ + 3 H₂O", "free_energy_at_25_C_kJ_per_mol": {"ωB97M-V": 50.3, "PBE0-D3(BJ)": 42.6, "r²SCAN-D4": 37.9, "LC-ωPBE-D3(BJ)": 55.3, "ωB97M-V in C-PCM": 45.0}, "energy_without_thermal_terms_by_ωB97M-V_kJ_per_mol": -39.0, "centre": "Si2", "centre's_charge": 1.73, "centre's_neighbours": [{"atoms": "Si2–N5", "group": "NH(Si), which leaves", "length_ang": 1.755, "bond_order": 0.73, "charge": -1.18, "hydrogen_bonds_accepted": 0}, {"atoms": "Si2–N1", "group": "NH₂", "length_ang": 1.839, "bond_order": 0.62, "charge": -0.99, "hydrogen_bonds_accepted": 1, "angle_from_the_leaving_atom": 98}, {"atoms": "Si2–N3", "group": "NH₂", "length_ang": 1.771, "bond_order": 0.71, "charge": -1.0, "hydrogen_bonds_accepted": 1, "angle_from_the_leaving_atom": 120}, {"atoms": "Si2–N4", "group": "NH₂", "length_ang": 1.777, "bond_order": 0.71, "charge": -0.99, "hydrogen_bonds_accepted": 1, "angle_from_the_leaving_atom": 119}, {"atoms": "Si2–F7", "group": "F", "length_ang": 1.848, "bond_order": 0.37, "charge": -0.63, "hydrogen_bonds_accepted": 1, "angle_from_the_leaving_atom": 86}]}, {"point": "saddle 2", "what": "Between the two ends of its descents, H14 moves from N8 to N5.", "unstable_mode_per_cm": "1121i", "that_mode_mostly_changes": ["N5–H14", "N8–H14"], "free_energy_at_25_C_kJ_per_mol": {"ωB97M-V": 62.7, "PBE0-D3(BJ)": 48.7, "r²SCAN-D4": 44.9, "LC-ωPBE-D3(BJ)": 60.0, "ωB97M-V in C-PCM": 63.6}, "energy_without_thermal_terms_by_ωB97M-V_kJ_per_mol": -17.8, "centre": "Si2", "centre's_charge": 1.75, "centre's_neighbours": [{"atoms": "Si2–N5", "group": "NH(Si), which leaves", "length_ang": 1.94, "bond_order": 0.48, "charge": -1.07, "hydrogen_bonds_accepted": 1}, {"atoms": "Si2–N1", "group": "NH₂", "length_ang": 1.766, "bond_order": 0.72, "charge": -1.0, "hydrogen_bonds_accepted": 1, "angle_from_the_leaving_atom": 91}, {"atoms": "Si2–N3", "group": "NH₂", "length_ang": 1.767, "bond_order": 0.73, "charge": -0.99, "hydrogen_bonds_accepted": 1, "angle_from_the_leaving_atom": 92}, {"atoms": "Si2–N4", "group": "NH₂", "length_ang": 1.759, "bond_order": 0.73, "charge": -1.0, "hydrogen_bonds_accepted": 1, "angle_from_the_leaving_atom": 90}, {"atoms": "Si2–F7", "group": "F", "length_ang": 1.752, "bond_order": 0.45, "charge": -0.68, "hydrogen_bonds_accepted": 0, "angle_from_the_leaving_atom": 179}], "other_changing_bonds": [{"atoms": "N5–H14", "length_ang": 1.344, "bond_order": 0.4}, {"atoms": "N8–H14", "length_ang": 1.275, "bond_order": 0.46}]}, {"point": "intermediate 2", "what": "an adduct", "molecules": "Si₂H₁₁N₄F + NH₃ + 3 H₂O", "free_energy_at_25_C_kJ_per_mol": {"ωB97M-V": 36.2, "PBE0-D3(BJ)": 31.7, "r²SCAN-D4": 31.6, "LC-ωPBE-D3(BJ)": 38.4, "ωB97M-V in C-PCM": 37.9}, "energy_without_thermal_terms_by_ωB97M-V_kJ_per_mol": -46.5, "centre": "Si2", "centre's_charge": 1.77, "centre's_neighbours": [{"atoms": "Si2–N5", "group": "NH₂(Si), which leaves", "length_ang": 2.041, "bond_order": 0.39, "charge": -0.96, "hydrogen_bonds_accepted": 0}, {"atoms": "Si2–N1", "group": "NH₂", "length_ang": 1.754, "bond_order": 0.74, "charge": -1.0, "hydrogen_bonds_accepted": 1, "angle_from_the_leaving_atom": 89}, {"atoms": "Si2–N3", "group": "NH₂", "length_ang": 1.757, "bond_order": 0.74, "charge": -1.0, "hydrogen_bonds_accepted": 1, "angle_from_the_leaving_atom": 89}, {"atoms": "Si2–N4", "group": "NH₂", "length_ang": 1.751, "bond_order": 0.74, "charge": -1.0, "hydrogen_bonds_accepted": 1, "angle_from_the_leaving_atom": 88}, {"atoms": "Si2–F7", "group": "F", "length_ang": 1.718, "bond_order": 0.48, "charge": -0.66, "hydrogen_bonds_accepted": 0, "angle_from_the_leaving_atom": 179}]}, {"point": "saddle 3", "what": "Between the two ends of its descents, Si2–N5 breaks.", "unstable_mode_per_cm": "94i", "that_mode_mostly_changes": ["Si2–N5"], "free_energy_at_25_C_kJ_per_mol": {"ωB97M-V": 34.6, "PBE0-D3(BJ)": 33.8, "r²SCAN-D4": 31.4, "LC-ωPBE-D3(BJ)": 44.3, "ωB97M-V in C-PCM": 32.8}, "energy_without_thermal_terms_by_ωB97M-V_kJ_per_mol": -41.3, "note": "By ωB97M-V, with the thermal terms, it lies under a neighbouring minimum, and so is no barrier from that side.", "centre": "Si2", "centre's_charge": 1.82, "centre's_neighbours": [{"atoms": "Si2–N5", "group": "NH₂(Si), which leaves", "length_ang": 2.558, "bond_order": 0.17, "charge": -1.0, "hydrogen_bonds_accepted": 0}, {"atoms": "Si2–N1", "group": "NH₂", "length_ang": 1.713, "bond_order": 0.82, "charge": -1.04, "hydrogen_bonds_accepted": 0, "angle_from_the_leaving_atom": 83}, {"atoms": "Si2–N3", "group": "NH₂", "length_ang": 1.74, "bond_order": 0.75, "charge": -1.0, "hydrogen_bonds_accepted": 1, "angle_from_the_leaving_atom": 84}, {"atoms": "Si2–N4", "group": "NH₂", "length_ang": 1.738, "bond_order": 0.76, "charge": -1.01, "hydrogen_bonds_accepted": 1, "angle_from_the_leaving_atom": 81}, {"atoms": "Si2–F7", "group": "F", "length_ang": 1.661, "bond_order": 0.55, "charge": -0.62, "hydrogen_bonds_accepted": 0, "angle_from_the_leaving_atom": 179}]}, {"point": "the products' complex", "molecules": "SiH₈N₃OF + SiH₅N + NH₃ + 2 H₂O", "free_energy_at_25_C_kJ_per_mol": {"ωB97M-V": -31.0, "PBE0-D3(BJ)": -31.0, "r²SCAN-D4": -36.6, "LC-ωPBE-D3(BJ)": -25.7, "ωB97M-V in C-PCM": -33.8}, "energy_without_thermal_terms_by_ωB97M-V_kJ_per_mol": -105.4, "centre": "Si2", "centre's_charge": 1.8, "centre's_neighbours": [{"atoms": "Si2–N5", "group": "NH₂(Si), which leaves", "length_ang": 3.96, "bond_order": 0, "charge": -1.01, "hydrogen_bonds_accepted": 1}, {"atoms": "Si2–N1", "group": "NH₃", "length_ang": 2.008, "bond_order": 0.4, "charge": -0.78, "hydrogen_bonds_accepted": 0}, {"atoms": "Si2–N3", "group": "NH₂", "length_ang": 1.759, "bond_order": 0.71, "charge": -1.01, "hydrogen_bonds_accepted": 1}, {"atoms": "Si2–N4", "group": "NH₂", "length_ang": 1.725, "bond_order": 0.8, "charge": -1.05, "hydrogen_bonds_accepted": 0}, {"atoms": "Si2–F7", "group": "F", "length_ang": 1.721, "bond_order": 0.48, "charge": -0.66, "hydrogen_bonds_accepted": 0}, {"atoms": "Si2–O11", "group": "OH", "length_ang": 1.671, "bond_order": 0.71, "charge": -0.94, "hydrogen_bonds_accepted": 1}]}], "barrier": {"at_25_C_kJ_per_mol": {"ωB97M-V": 68.6, "PBE0-D3(BJ)": 61.0, "r²SCAN-D4": 58.1, "LC-ωPBE-D3(BJ)": 71.9, "ωB97M-V in C-PCM": 66.2}, "range_over_the_methods_kJ_per_mol": 13.8, "that_range_as_percent_of_ωB97M-V's_barrier": 20, "by_ωB97M-V_it_runs": "from the separate reactants to saddle 1", "its_parts_by_ωB97M-V_kJ_per_mol": {"energy_in_a_vacuum": -85.5, "the_continuum": 67.7, "zero_point_energy": 18.5, "thermal_enthalpy": -10.1, "minus_T_times_entropy": 77.9}, "the_same_rise_by_the_structures'_B3LYP-D4_kJ_per_mol": 69.8}, "rates": [{"celsius": 25, "barrier_by_ωB97M-V_kJ_per_mol": 68.6, "log10_of_the_rate_per_second_with_1_mol_per_L_of_etchant_with_its_parts_together": {"ωB97M-V": 0.8, "PBE0-D3(BJ)": 2.1, "r²SCAN-D4": 2.6, "LC-ωPBE-D3(BJ)": 0.2, "ωB97M-V in C-PCM": 1.2}}, {"celsius": 80, "barrier_by_ωB97M-V_kJ_per_mol": 82.1, "log10_of_the_rate_per_second_with_1_mol_per_L_of_etchant_with_its_parts_together": {"ωB97M-V": 0.7, "PBE0-D3(BJ)": 1.8, "r²SCAN-D4": 2.3, "LC-ωPBE-D3(BJ)": 0.2, "ωB97M-V in C-PCM": 1.1}}], "other_minima": [{"point": "intermediate 3", "what": "an adduct", "molecules": "Si₂H₁₁N₄F + NH₃ + 3 H₂O", "free_energy_at_25_C_kJ_per_mol": {"ωB97M-V": 1.5, "PBE0-D3(BJ)": -1.8, "r²SCAN-D4": -6.0, "LC-ωPBE-D3(BJ)": 8.0, "ωB97M-V in C-PCM": -2.6}, "energy_without_thermal_terms_by_ωB97M-V_kJ_per_mol": -89.4, "centre": "Si2", "centre's_charge": 1.76, "centre's_neighbours": [{"atoms": "Si2–N5", "group": "NH(Si), which leaves", "length_ang": 1.743, "bond_order": 0.75, "charge": -1.18, "hydrogen_bonds_accepted": 0}, {"atoms": "Si2–N1", "group": "NH₃", "length_ang": 2.002, "bond_order": 0.42, "charge": -0.78, "hydrogen_bonds_accepted": 0, "angle_from_the_leaving_atom": 90}, {"atoms": "Si2–N3", "group": "NH₂", "length_ang": 1.757, "bond_order": 0.73, "charge": -1.0, "hydrogen_bonds_accepted": 1, "angle_from_the_leaving_atom": 121}, {"atoms": "Si2–N4", "group": "NH₂", "length_ang": 1.753, "bond_order": 0.75, "charge": -1.01, "hydrogen_bonds_accepted": 1, "angle_from_the_leaving_atom": 121}, {"atoms": "Si2–F7", "group": "F", "length_ang": 1.735, "bond_order": 0.46, "charge": -0.63, "hydrogen_bonds_accepted": 1, "angle_from_the_leaving_atom": 91}]}], "ways_into_side_wells": [{"from": "intermediate 1", "to": "intermediate 3", "point": "saddle 4", "what": "Between the two ends of its descents, H22 moves from N8 to N1.", "unstable_mode_per_cm": "522i", "that_mode_mostly_changes": ["N1–H22", "N8–H22"], "free_energy_at_25_C_kJ_per_mol": {"ωB97M-V": 47.5, "PBE0-D3(BJ)": 35.6, "r²SCAN-D4": 30.1, "LC-ωPBE-D3(BJ)": 50.2, "ωB97M-V in C-PCM": 41.1}, "energy_without_thermal_terms_by_ωB97M-V_kJ_per_mol": -37.2, "note": "By ωB97M-V, with the thermal terms, it lies under a neighbouring minimum, and so is no barrier from that side.", "centre": "Si2", "centre's_charge": 1.75, "centre's_neighbours": [{"atoms": "Si2–N5", "group": "NH(Si), which leaves", "length_ang": 1.756, "bond_order": 0.73, "charge": -1.18, "hydrogen_bonds_accepted": 0}, {"atoms": "Si2–N1", "group": "NH₂", "length_ang": 1.875, "bond_order": 0.56, "charge": -0.94, "hydrogen_bonds_accepted": 1, "angle_from_the_leaving_atom": 96}, {"atoms": "Si2–N3", "group": "NH₂", "length_ang": 1.769, "bond_order": 0.72, "charge": -1.0, "hydrogen_bonds_accepted": 1, "angle_from_the_leaving_atom": 121}, {"atoms": "Si2–N4", "group": "NH₂", "length_ang": 1.778, "bond_order": 0.7, "charge": -0.99, "hydrogen_bonds_accepted": 1, "angle_from_the_leaving_atom": 119}, {"atoms": "Si2–F7", "group": "F", "length_ang": 1.784, "bond_order": 0.42, "charge": -0.67, "hydrogen_bonds_accepted": 0, "angle_from_the_leaving_atom": 88}], "other_changing_bonds": [{"atoms": "N1–H22", "length_ang": 1.446, "bond_order": 0.32}, {"atoms": "N8–H22", "length_ang": 1.192, "bond_order": 0.55}]}], "net_reaction": {"about": "That bond's reaction with the neutral reagent, between separate molecules in the continuum with no explicit water, each at 1 mol/L but for water, which is pure. Against eight measured equilibria, ωB97M-V's net reactions are 28 kJ/mol (109%) too favourable for the four in which HF replaces a borate's OH, and 6 (47%) off on average for the rest. Against the NBS tables (Wagman et al., J. Phys. Chem. Ref. Data 11, Suppl. 2, 1982), ωB97M-V in SMD hydrates a lone HF 14 kJ/mol (43%) too weakly, and a water 4 kJ/mol (16%) too strongly, which by itself makes the side with HF too high.", "smiles": "F + N[Si](N)(N)N[SiH3] >> N[SiH3] + N[Si](N)(N)F", "free_energy_at_25_C_kJ_per_mol": {"ωB97M-V": -86.1, "PBE0-D3(BJ)": -81.1, "r²SCAN-D4": -89.2, "LC-ωPBE-D3(BJ)": -81.9, "CCSD(T)": -83.0, "ωB97M-V in C-PCM": -86.6}, "energy_without_thermal_terms_by_ωB97M-V_kJ_per_mol": -73.3}, "other_saddles_or_held_points": {"about": "These are the structures' own B3LYP-D4 energies, with no thermal terms, above the reactants' complex. None is on the paths above.", "list": [{"between": ["an adduct", "an adduct"], "is_a_saddle": true, "energy_kJ_per_mol": 5.3, "changing_bonds_ang": ["N–H 1.35", "N–H 1.26"]}, {"between": ["an adduct", "an adduct"], "is_a_saddle": true, "energy_kJ_per_mol": 34.3, "changing_bonds_ang": ["Si–F 2.27"]}, {"between": ["an adduct", "an adduct"], "is_a_saddle": true, "energy_kJ_per_mol": 36.2, "changing_bonds_ang": ["N–H 1.19", "O–H 1.35"]}, {"between": ["an adduct", "an adduct"], "is_a_saddle": true, "energy_kJ_per_mol": 39.4, "changing_bonds_ang": ["N–H 1.32", "O–H 1.20"]}, {"between": ["the products' complex", "an adduct"], "is_a_saddle": true, "energy_kJ_per_mol": 41.1, "changing_bonds_ang": ["Si–N 2.46"]}, {"between": ["the reactants' complex", "intermediate 3"], "is_a_saddle": true, "energy_kJ_per_mol": 44.1, "changing_bonds_ang": ["Si–F 2.41"]}, {"between": ["the reactants' complex", "an adduct"], "is_a_saddle": true, "energy_kJ_per_mol": 59.3, "changing_bonds_ang": ["Si–O 2.53"]}, {"between": ["intermediate 3", "intermediate 2"], "is_a_saddle": true, "energy_kJ_per_mol": 67.9, "changing_bonds_ang": ["N–H 1.09", "O–H 1.58", "O–H 1.24", "O–H 1.20"]}]}, "starts_in_the_search": 9615, "series": ["Si–NHSiH₃, with NH₂ or OH on the centre, in which what changes is the number of OH groups on the centre", "Si–NHSiH₃, with NH₂ or F on the centre, in which what changes is the number of F groups on the centre", "Si–NHSiH₃, with NH₂ or H on the centre, in which what changes is the number of H groups on the centre", "Si–NHSiH₃, with NH₂ or CH₃ on the centre, in which what changes is the number of CH₃ groups on the centre", "Si–NHSiH₃, with NH₂ or SiH₃ on the centre, in which what changes is the number of SiH₃ groups on the centre", "Si–NHSiH₃, with NH₂ or OSiH₃ on the centre, in which what changes is the number of OSiH₃ groups on the centre", "Si(NH₂)–NHSiH₃, with NH₂ or NHSiH₃ on the centre, in which what changes is the number of NHSiH₃ groups on the centre", "Si(NH₂)₃ bound to N, in which what changes is the group that leaves", "Si(NH₂)₃ bound to SiH₃ through a bridge, in which what changes is the bridge", "Si(NH₂)₃–NHSiH₃ with each etchant"], "structures_ang": {"the separate cluster": ["N -0.501 1.489 0.628", "Si 0.413 0.029 0.599", "N 2.025 0.571 0.354", "N 0.536 -1.035 1.945", "N -0.399 -0.903 -0.616", "Si -1.293 -0.331 -1.976", "H -0.137 2.301 1.121", "H -1.515 1.454 0.710", "H 2.795 -0.093 0.399", "H 2.219 1.297 -0.332", "H -0.263 -1.604 2.216", "H 1.068 -0.753 2.766", "H -0.229 -1.908 -0.598", "H -1.598 -1.494 -2.849", "H -0.539 0.672 -2.774", "H -2.581 0.309 -1.592"], "the reactants' complex": ["N 1.523 0.081 -0.752", "Si -0.100 -0.138 -1.331", "N -0.278 -1.866 -1.366", "N -1.128 0.660 -0.207", "N -0.477 0.577 -2.856", "Si -0.834 2.230 -3.225", "F 0.481 0.962 3.362", "N 1.761 -0.868 1.981", "O -1.637 -0.513 2.760", "O 0.255 2.700 1.378", "O -0.426 -2.665 1.342", "H 2.249 -0.429 -1.259", "H 1.826 1.053 -0.669", "H -1.120 -2.223 -1.821", "H 0.520 -2.400 -1.715", "H -1.210 0.275 0.737", "H -2.060 0.913 -0.534", "H -0.403 -0.042 -3.664", "H -2.247 2.596 -2.934", "H -0.585 2.461 -4.670", "H 0.024 3.137 -2.420", "H 1.320 -0.127 2.604", "H 1.772 -0.512 0.991", "H 1.167 -1.713 1.988", "H 2.708 -1.097 2.293", "H -1.249 -1.298 2.322", "H -0.862 0.046 3.024", "H -0.216 2.149 0.715", "H 0.355 2.085 2.150", "H -0.410 -2.451 0.367", "H -0.723 -3.584 1.409"], "saddle 1": ["N -1.493 -0.207 -0.446", "Si 0.190 -0.072 -0.890", "N 1.293 0.306 0.419", "N 0.580 -1.787 -1.091", "N 0.545 0.632 -2.435", "Si 1.146 -0.137 -3.849", "F -0.357 2.180 -0.494", "N -1.178 2.579 1.885", "O -2.041 -0.116 2.299", "O 0.598 -0.787 2.846", "O 0.132 -3.156 1.343", "H -2.061 0.596 -0.710", "H -1.944 -1.057 -0.786", "H 1.466 1.304 0.528", "H 2.197 -0.161 0.319", "H 0.022 -2.304 -1.772", "H 1.561 -2.014 -1.262", "H 0.379 1.636 -2.489", "H 2.476 -0.777 -3.649", "H 0.245 -1.207 -4.361", "H 1.286 0.894 -4.910", "H -0.402 2.826 2.507", "H -1.584 1.667 2.187", "H -1.890 3.313 1.943", "H -0.822 2.463 0.865", "H -1.860 -0.215 1.320", "H -1.191 -0.392 2.704", "H 1.252 -0.531 3.512", "H 0.873 -0.331 1.988", "H 0.273 -2.687 0.475", "H 0.310 -2.458 2.005"], "intermediate 1": ["N -1.438 0.384 -1.519", "Si 0.285 0.235 -0.895", "N 0.064 1.583 0.233", "N 0.019 -1.421 -0.309", "N 1.111 0.481 -2.423", "Si 2.805 0.487 -2.705", "F 1.977 0.068 -0.173", "N -1.611 0.649 2.307", "O -3.439 0.010 0.253", "O 2.283 -0.422 2.470", "O -0.181 -1.791 2.400", "H -1.640 1.308 -1.910", "H -1.636 -0.275 -2.276", "H -0.577 2.312 -0.078", "H 0.919 2.024 0.567", "H -0.776 -1.902 -0.728", "H 0.837 -2.024 -0.401", "H 0.521 0.638 -3.238", "H 3.004 0.736 -4.164", "H 3.552 1.558 -1.990", "H 3.491 -0.799 -2.402", "H -1.837 1.297 3.067", "H -1.217 -0.235 2.673", "H -2.455 0.424 1.736", "H -0.900 1.067 1.628", "H -3.682 -0.927 0.211", "H -2.675 0.122 -0.426", "H 2.225 -0.208 1.513", "H 1.480 -0.964 2.618", "H -0.154 -1.687 1.392", "H -0.358 -2.727 2.570"], "saddle 2": ["N 1.920 1.271 -0.352", "Si 0.241 0.781 -0.591", "N -0.338 0.323 -2.196", "N -0.874 0.827 0.769", "N 0.682 -1.056 -0.150", "Si -0.530 -2.322 -0.027", "F -0.182 2.442 -0.953", "N 1.978 -1.012 2.125", "O 2.267 1.996 2.307", "O -3.046 -0.158 -2.580", "O -3.557 0.111 0.163", "H 2.647 0.565 -0.469", "H 2.198 2.109 -0.860", "H 1.344 -1.040 1.019", "H 0.055 -0.525 -2.603", "H -0.678 0.239 1.577", "H -1.110 1.761 1.099", "H 1.411 -1.367 -0.802", "H -1.222 -2.190 1.276", "H 0.155 -3.641 -0.068", "H -1.535 -2.287 -1.114", "H -0.271 1.070 -2.887", "H 2.130 -0.034 2.412", "H 2.889 -1.469 2.035", "H 1.457 -1.492 2.865", "H 1.419 2.347 2.621", "H 2.114 1.793 1.336", "H -2.071 0.024 -2.419", "H -3.355 0.593 -3.109", "H -3.520 0.001 -0.813", "H -2.617 0.341 0.389"], "intermediate 2": ["N 1.930 1.275 -0.392", "Si 0.243 0.859 -0.642", "N -0.353 0.349 -2.213", "N -0.828 0.834 0.744", "N 0.705 -1.085 -0.228", "Si -0.549 -2.353 -0.076", "F -0.170 2.492 -0.983", "N 2.029 -1.087 2.335", "O 2.233 2.149 2.267", "O -3.082 -0.171 -2.545", "O -3.533 0.097 0.210", "H 2.642 0.554 -0.489", "H 2.240 2.110 -0.888", "H 1.240 -1.085 0.690", "H 0.044 -0.493 -2.628", "H -0.589 0.242 1.536", "H -1.066 1.759 1.099", "H 1.396 -1.377 -0.930", "H -1.237 -2.144 1.213", "H 0.123 -3.674 -0.081", "H -1.488 -2.265 -1.210", "H -0.323 1.089 -2.915", "H 2.184 -0.103 2.573", "H 2.939 -1.551 2.366", "H 1.466 -1.493 3.086", "H 1.337 2.315 2.596", "H 2.099 1.841 1.327", "H -2.109 0.021 -2.406", "H -3.410 0.580 -3.062", "H -3.521 -0.015 -0.765", "H -2.591 0.333 0.410"], "saddle 3": ["N -0.577 2.304 -2.041", "Si -1.176 1.137 -0.939", "N -0.658 -0.518 -1.085", "N -1.686 1.560 0.668", "N 1.115 1.469 0.149", "Si 2.546 1.254 -0.840", "F -2.675 0.935 -1.627", "N 1.699 -2.712 0.376", "O -1.703 -0.657 2.414", "O 1.106 -0.715 2.240", "O -2.134 -2.434 0.292", "H 0.216 2.901 -1.837", "H -1.254 2.785 -2.631", "H 0.264 -0.758 -0.729", "H -0.717 -0.868 -2.043", "H -2.651 1.892 0.708", "H -1.105 2.212 1.193", "H 1.077 0.795 0.932", "H 3.805 1.241 -0.048", "H 2.607 2.371 -1.811", "H 2.430 -0.040 -1.552", "H 1.061 2.405 0.561", "H 2.131 -2.354 -0.480", "H 0.861 -3.223 0.090", "H 2.346 -3.405 0.760", "H -1.935 -1.389 1.800", "H -1.725 0.140 1.818", "H 0.130 -0.744 2.358", "H 1.307 -1.433 1.576", "H -3.048 -2.419 -0.029", "H -1.659 -1.733 -0.243"], "the products' complex": ["N -1.657 -0.884 1.232", "Si -0.132 0.419 1.350", "N 0.950 -0.935 1.050", "N -0.645 0.785 2.956", "N -0.519 -0.287 -2.527", "Si 1.129 -0.174 -3.065", "F 1.196 1.504 1.485", "N 0.480 3.271 -1.217", "O -1.311 -2.617 -1.206", "O 1.279 -2.306 3.461", "O -0.815 1.195 0.037", "H -1.619 -1.461 0.377", "H -1.677 -1.537 2.021", "H 1.891 -0.672 0.761", "H -0.739 0.272 -1.690", "H -0.972 -1.850 -1.746", "H -0.220 1.547 3.476", "H -1.232 -0.118 -3.239", "H 2.009 -0.564 -1.939", "H 1.543 1.181 -3.523", "H 1.314 -1.113 -4.200", "H 1.462 3.050 -1.397", "H 0.470 4.148 -0.692", "H 0.054 3.468 -2.126", "H -1.524 0.487 3.366", "H -0.535 -3.176 -1.050", "H 0.622 -1.675 0.430", "H 1.161 -1.796 2.607", "H 0.897 -1.727 4.137", "H -2.559 -0.401 1.225", "H -0.301 1.965 -0.353"], "intermediate 3": ["N -1.771 -0.441 -1.434", "Si 0.060 0.167 -0.901", "N -0.701 1.270 0.237", "N 0.410 -1.465 -0.367", "N 0.382 0.669 -2.538", "Si 1.832 1.403 -3.112", "F 1.641 0.682 -0.408", "N 2.301 0.543 2.584", "O -3.132 -1.692 0.877", "O -1.637 -0.094 2.503", "O 0.634 -1.673 2.482", "H -1.738 -1.139 -2.183", "H -2.352 0.326 -1.785", "H -0.093 2.013 0.579", "H -1.589 1.689 -0.039", "H -0.166 -2.230 -0.713", "H 1.389 -1.734 -0.456", "H -0.337 0.530 -3.246", "H 3.037 0.543 -2.970", "H 1.643 1.668 -4.565", "H 2.143 2.703 -2.459", "H 1.928 1.345 3.097", "H 2.254 0.774 1.587", "H 3.289 0.467 2.834", "H 0.504 -1.666 1.498", "H -4.071 -1.478 0.982", "H -2.661 -1.123 1.540", "H -0.883 -0.707 2.675", "H -1.298 0.440 1.729", "H -2.293 -0.873 -0.649", "H 1.275 -0.917 2.621"], "saddle 4": ["N 1.674 -0.417 0.061", "Si 0.455 0.474 -1.052", "N -0.223 -1.072 -1.579", "N -0.249 1.307 0.353", "N 1.669 1.292 -2.022", "Si 1.385 2.352 -3.343", "F -0.786 1.279 -2.049", "N 0.413 -1.957 1.790", "O -0.829 -0.254 3.935", "O -2.168 -2.128 0.134", "O -2.336 0.196 1.691", "H 2.278 0.226 0.579", "H 2.310 -1.023 -0.463", "H -0.701 -1.050 -2.479", "H 0.408 -1.873 -1.567", "H 0.381 1.442 1.144", "H -0.663 2.211 0.125", "H 2.644 1.118 -1.790", "H 0.637 3.591 -2.992", "H 0.672 1.729 -4.492", "H 2.717 2.790 -3.854", "H 1.005 -1.259 1.028", "H 0.982 -2.757 2.077", "H -0.441 -2.297 1.327", "H 0.125 -1.429 2.630", "H -1.478 -0.060 3.214", "H -1.323 -0.776 4.584", "H -2.406 -1.366 0.704", "H -1.506 -1.734 -0.504", "H -3.063 0.835 1.665", "H -1.582 0.609 1.144"]}, "run_times": ["search by a learned potential (OrbMol-v2) plus a model of solvation (31 atoms): 1,177 s on 32 vCPUs (AMD EPYC).", "convergence of saddles, with the descents to their ends, by B3LYP-D4 in C-PCM water, in PySCF, 12 runs (31 atoms): 267 to 1,468 s each on 8 vCPUs (AMD EPYC, Intel Xeon).", "relaxation of the lowest candidates by B3LYP-D4 in C-PCM water, in PySCF, 6 runs (31 atoms): 48 to 598 s each on 8 vCPUs (AMD EPYC, Intel Xeon).", "vibrations by B3LYP-D4 in C-PCM water, in PySCF, 9 runs (31 atoms): 538 to 793 s each on 32 vCPUs (AMD EPYC, Intel Xeon).", "def2-TZVPD single points in PySCF, in four functionals in SMD water, and in ωB97M-V also in C-PCM and a vacuum, 20 runs (2 to 31 atoms): 11 to 1,509 s each on 4 vCPUs (AMD EPYC, Intel Xeon).", "search by a learned potential (OrbMol-v2) plus a model of solvation, 4 runs (11 to 16 atoms): 122 to 397 s each on 16 vCPUs (AMD EPYC).", "relaxation of the lowest candidates by B3LYP-D4 in C-PCM water, in PySCF, 9 runs (2 to 16 atoms): 12 to 224 s each on 4 vCPUs (AMD EPYC, Intel Xeon).", "vibrations by B3LYP-D4 in C-PCM water, in PySCF (16 atoms): 174 s on 16 vCPUs (Intel Xeon).", "vibrations by B3LYP-D4 in C-PCM water, in PySCF, 4 runs (2 to 15 atoms): 7 to 250 s each on 4 vCPUs (AMD EPYC).", "search by a learned potential (OrbMol-v2) plus a model of solvation, 2 runs (2 to 7 atoms): 11 to 22 s each on 4 vCPUs (AMD EPYC)."]}